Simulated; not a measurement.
{"reaction": "[B(H₂PO₄)(OH)₂(H₂O)] + H₃PO₄ ⇌ [B(H₂PO₄)₂(OH)(H₂O)] + H₂O", "what": "Exchange of hydroxide, oxide or water for H₃PO₄, to give B(III) with 2 × phosphate, at a net charge of 0", "ligand": {"name": "phosphate", "as_a_neutral_molecule": "H₃PO₄", "SMILES_without_its_movable_protons,_and_with_its_donors_numbered": "[O-:1]P([O-:2])([O-:3])=[O:4]"}, "about": "An equilibrium in water at 25 °C and infinite dilution, of the sort that decides what wet etches, cleans and polishes dissolve and keep in solution. A complex here has one central atom, and is given in its lowest form found, with whatever number of bound waters that has. Ions and ligands are crossed to fill series, so many of these species would really precipitate, polymerise or react further, or form too slowly to be seen, and none of that is considered.", "series": ["Exchange of hydroxide, oxide or water for H₃PO₄, to give M(III) with 2 × phosphate, at a net charge of 0", "Exchange of hydroxide, oxide or water for L, with a charge of 0, to give B(III) with 2 × L, at a net charge of 0", "Exchange of hydroxide, oxide or water for H₃PO₄, to give B(III) with n × phosphate, at a net charge of 0", "Exchange of hydroxide, oxide or water for H₃PO₄, to give B(III) with 2 × phosphate, at a net charge of q"], "method": {"solvent": "There are two models of the water, both inside a continuum. The fuller one gives each solute 12 explicit outer waters, beyond any that are bound to its centre. The other has no outer waters. The continuum has no hydrogen bonds, and hydrates small or highly charged ions too weakly, so without outer waters a reaction that neutralises charge is often too favourable by many powers of ten.", "structures": "The learned potential OrbMol-v2, with a cheap continuum and corrections from DFT, searched the number of bound waters, the donors, the protons' places, the shape and the conformation. The lowest forms were then relaxed in B3LYP-D4 by PySCF, in C-PCM water with SMD's radii, with def2-SVP on H to F, def2-TZVP on heavier atoms (less the main groups' f functions), and diffuse functions on N, chalcogens and halogens. They were ranked by their free energy in ωB97M-V, the main method, less 8 kJ/mol for each bound water, which is our estimate of its gain from outer waters. The lowest was given outer waters, as were any close second and any likely form with one or two more bound waters, which may last only among outer ones. The lowest of those was then taken, by that method and the potential's vibrations, or by DFT's own where those were in doubt. It's used in every method. The model with no outer waters uses the form from which that cluster was begun, which needn't be its own lowest. Except under its clusters, a species is described below as it is with no outer waters.", "outer_waters": "The learned potential searched about 250 arrangements of the outer waters on that form, and B3LYP-D4 relaxed the whole of the likeliest cluster in which the solute keeps its protons and ligands. Its vibrations are from one-sided differences of DFT's forces, less the potential's estimate of their anharmonic error. A solute X has the chemical potential of X(H₂O)₁₂, less that of (H₂O)₁₂ at a twelfth of the liquid's concentration. One minimum so stands for the liquid's many arrangements. Bound waters may come off as it relaxes, which leaves more than 12 outer ones, and those further ones are subtracted at water's own chemical potential. The solute's conformation isn't searched again among the waters, so it may keep an inner hydrogen bond that they would really open. A free ligand, or an ion with only water's ligands, usually has the mean of two or three independent searches. Any CCSD(T) value with outer waters is ωB97M-V's, plus what CCSD(T) changes in the reaction without them, in which each proton is for this counted as H₃O⁺ less H₂O. There is none if a species has another form among the waters.", "free_energies": "All methods share the terms for nuclear motion: a rigid rotor with B3LYP-D4's unscaled harmonic vibrations, from differences of its forces, with Grimme's free-rotor entropy for modes under about 100 cm⁻¹. Small imaginary wavenumbers, which waters' nearly free turns often give, count as real. The terms include the spin's multiplicity and the symmetry number, which for a complex and its clusters is that of its donors on the nearest ideal polyhedron, halved if it's chiral and its ligand isn't. A linear complex has the whole molecule's, if that is larger. Other forms, conformers and orbital degeneracy aren't counted. Solutes are at 1 mol/L, and water is the pure liquid.", "energies": "Final energies are single points by PySCF, in the def2-TZVPD basis with density fitting, in SMD's continuum of water at 25 °C, with SMD18's radii for Br and I and at least 2 Å for each metal. Elements past Kr have def2's scalar-relativistic core potentials, and there is no other relativity, no spin–orbit coupling and no counterpoise correction. The second continuum is C-PCM, with 1.2 times the van der Waals radii (1.32 Å for H, and at least 2.4 Å for metals) and no surface tensions. The values in a vacuum are on the same structures. There most ions with two or more negative charges don't bind their last electrons, which only the basis holds in. CCSD(T) is a composite estimate of its basis limit in a vacuum, with ωB97M-V's solvation energy added: Hartree–Fock in quadruple zeta, MP2's correlation extrapolated from triple and quadruple zeta (both by PySCF), and Psi4's DLPNO-CCSD(T) less its local MP2 in triple zeta, with its normal cut-offs, but for a tight one on pairs and looser ones on triples. The bases are jun-cc-pV(n+d)Z for H, B to F and Al to Cl, cc-pwCVnZ for the d block, and aug-cc-pwCVnZ less its highest diffuse shell for the heavier p block, with core potentials from Cu on. The d block's outer cores and the heavier p block's d shells are correlated, and other cores are frozen. On 14 small reactions of ours, the local approximation was 0.014 eV (0.6% of their mean size) from canonical CCSD(T) on average, and at most 0.04 eV (3%), and bound every complex a little too weakly.", "water": "With outer waters, a water molecule's chemical potential is the step from (H₂O)₁₂ to (H₂O)₁₃, by the means of about 16 searches of each. Without them, it's that of one molecule in the continuum, at 55.34 mol/L.", "properties": "Charges, spins and Wiberg's bond orders are of ωB97M-V's orbitals in SMD, in intrinsic atomic orbitals that are built on the free atoms' Hartree–Fock orbitals. The frontier levels are that calculation's too, where the lowest empty one is often a diffuse state, and the dipole is about the centre of mass.", "tests": "Of 464 species that were searched again with twice the starts, 13 came out over 14 kJ/mol lower with outer waters, which is 2.5 powers of ten in a constant, and 13 as much higher. The largest fall was 25 kJ/mol. Of 925 searches of outer waters on ions that had several, 1 ended over 25 kJ/mol above their middle one, or the lower of two. Such a stray is left out, but wouldn't be noticed in a complex with a ligand, which nearly always has only one. In 189 reactions with no outer waters, ωB97M-V/def2-QZVPPD was 2.9 kJ/mol from the main method on average (4.2% of their free energies' mean size). In 189 reactions with no outer waters, ωB97M-V by Psi4 was 0.9 kJ/mol from the main method on average (1.3% of their free energies' mean size).", "runs": "The runs below include those on rival forms, whose warnings needn't apply to the forms that are used."}, "free_energy's_parts_kJ_per_mol": {"ωB97M-V energy in a vacuum": -90.8, "ωB97M-V SMD solvation": 38.9, "B3LYP-D4 nuclear motion, with spin and symmetry": 61.2, "total with no outer waters": 9.4, "ωB97M-V change to the model with outer waters": -4.0, "total with 12 outer waters": 5.3}, "species": [{"species": "[B(H₂PO₄)(OH)₂]", "spin": "singlet", "coordination_number": 3, "shape": "trigonal planar", "bonds_to_the_centre": [{"donor": "phosphoryl O of H₂PO₄", "B3LYP-D4_lengths_Å": [1.408], "ωB97M-V_bond_orders": [0.85]}, {"donor": "OH", "B3LYP-D4_lengths_Å": [1.356, 1.357], "ωB97M-V_bond_orders": [1.04, 1.04]}], "ωB97M-V_charges_e": {"B": 1.01, "H₂PO₄": -0.37, "OH, on average": -0.32}, "the_ligands'_movable_protons_are_on": {"phosphoryl O": 2}, "most_positive_proton": {"on": "O", "ωB97M-V_charge_e": 0.45, "B3LYP-D4_bond_length_Å": 0.975}, "ωB97M-V_levels_eV": {"highest filled": -11.599, "lowest empty": 0.562}, "ωB97M-V_dipole_D": 8.04, "ωB97M-V_SMD_solvation_energy_kJ_per_mol": -84.7, "CCSD_T1_diagnostic": 0.0126, "B3LYP-D4_zero_point_energy_kJ_per_mol": 190.2, "symmetry_number": 2, "searched": {"relaxations by the learned potential": 220, "constitutions ranked by DFT": 13, "forms that DFT began to relax": 9}, "other_forms": [{"form": "[B(H₂PO₄)(OH)₂(H₂O)]", "spin": "singlet", "shape": "tetrahedral", "donors": {"phosphoryl O of H₂PO₄": 1, "OH": 2, "H₂O": 1}, "the_ligands'_movable_protons_are_on": {"phosphoryl O": 2}}], "forms_compared_with_outer_waters": {"about": "Each is from its own search, and as DFT left it. Their free energies are by ωB97M-V and the learned potential's vibrations, and are unsure by about 10 kJ/mol. ", "forms": [{"form": "[B(H₂PO₄)(OH)₂(H₂O)]", "spin": "singlet", "shape": "tetrahedral", "donors": {"phosphoryl O of H₂PO₄": 1, "OH": 2, "H₂O": 1}, "the_ligands'_movable_protons_are_on": {"phosphoryl O": 2}, "free_energy_kJ_per_mol": 0}, {"form": "[B(H₂PO₄)(OH)₂]", "spin": "singlet", "shape": "trigonal planar", "donors": {"phosphoryl O of H₂PO₄": 1, "OH": 2}, "the_ligands'_movable_protons_are_on": {"phosphoryl O": 2}, "free_energy_kJ_per_mol": 11}]}, "its_clusters_with_outer_waters": [{"its_form_in_this_cluster": {"form": "[B(H₂PO₄)(OH)₂(H₂O)]", "spin": "singlet", "shape": "tetrahedral", "donors": {"phosphoryl O of H₂PO₄": 1, "OH": 2, "H₂O": 1}, "the_ligands'_movable_protons_are_on": {"phosphoryl O": 2}}, "hydrogen_bonds_given_to_the_outer_waters": 6, "hydrogen_bonds_taken_from_them": 7, "ωB97M-V_charge_on_them_e": 0.26, "B3LYP-D4_bonds_to_the_centre_Å": {"phosphoryl O of H₂PO₄": [1.497], "OH": [1.425, 1.434], "H₂O": [1.565]}, "ωB97M-V_chemical_potential_less_that_with_no_outer_waters_kJ_per_mol": -29.9}]}, {"species": "H₃PO₄", "spin": "singlet", "the_ligands'_movable_protons_are_on": {"phosphoryl O": 3}, "most_positive_proton": {"on": "O", "ωB97M-V_charge_e": 0.447, "B3LYP-D4_bond_length_Å": 0.974}, "ωB97M-V_most_negative_donor's_charge_e": -1.07, "ωB97M-V_levels_eV": {"highest filled": -11.411, "lowest empty": 0.732}, "ωB97M-V_dipole_D": 5.22, "ωB97M-V_SMD_solvation_energy_kJ_per_mol": -77.8, "CCSD_T1_diagnostic": 0.0125, "B3LYP-D4_zero_point_energy_kJ_per_mol": 125.3, "symmetry_number": 1, "searched": {"relaxations by the learned potential": 176, "constitutions ranked by DFT": 1, "forms that DFT began to relax": 5}, "its_clusters_with_outer_waters": [{"hydrogen_bonds_given_to_the_outer_waters": 3, "hydrogen_bonds_taken_from_them": 3, "ωB97M-V_charge_on_them_e": 0.23, "ωB97M-V_chemical_potential_less_that_with_no_outer_waters_kJ_per_mol": -22.8}, {"hydrogen_bonds_given_to_the_outer_waters": 3, "hydrogen_bonds_taken_from_them": 5, "ωB97M-V_charge_on_them_e": 0.2, "ωB97M-V_chemical_potential_less_that_with_no_outer_waters_kJ_per_mol": -31.6}, {"hydrogen_bonds_given_to_the_outer_waters": 3, "hydrogen_bonds_taken_from_them": 4, "ωB97M-V_charge_on_them_e": 0.23, "ωB97M-V_chemical_potential_less_that_with_no_outer_waters_kJ_per_mol": -32.0}]}, {"species": "[B(H₂PO₄)₂(OH)(H₂O)]", "spin": "singlet", "coordination_number": 4, "shape": "tetrahedral", "bonds_to_the_centre": [{"donor": "phosphoryl O of H₂PO₄", "B3LYP-D4_lengths_Å": [1.473, 1.474], "ωB97M-V_bond_orders": [0.74, 0.75]}, {"donor": "OH", "B3LYP-D4_lengths_Å": [1.408], "ωB97M-V_bond_orders": [0.91]}, {"donor": "H₂O", "B3LYP-D4_lengths_Å": [1.563], "ωB97M-V_bond_orders": [0.59]}], "ωB97M-V_charges_e": {"B": 0.91, "H₂PO₄, on average": -0.44, "H₂O": 0.31, "OH": -0.33}, "the_ligands'_movable_protons_are_on": {"phosphoryl O": 4}, "most_positive_proton": {"on": "O", "ωB97M-V_charge_e": 0.461, "B3LYP-D4_bond_length_Å": 0.976}, "ωB97M-V_levels_eV": {"highest filled": -11.376, "lowest empty": 0.569}, "ωB97M-V_dipole_D": 10.01, "ωB97M-V_SMD_solvation_energy_kJ_per_mol": -123.5, "CCSD_T1_diagnostic": 0.0124, "B3LYP-D4_zero_point_energy_kJ_per_mol": 324.9, "symmetry_number": 1, "searched": {"relaxations by the learned potential": 308, "constitutions ranked by DFT": 17, "forms that DFT began to relax": 9}, "other_forms": [{"form": "[B(H₂PO₄)₂(OH)]", "spin": "singlet", "shape": "trigonal planar", "donors": {"phosphoryl O of H₂PO₄": 2, "OH": 1}, "the_ligands'_movable_protons_are_on": {"phosphoryl O": 4}}], "B3LYP-D4_harmonic_wavenumbers_cm⁻¹": "47 51 114 128 149 185 219 254 264 300 308 326 356 364 377 400 406 418 441 452 465 495 512 532 546 573 676 753 789 813 856 898 919 933 955 970 997 1005 1022 1035 1105 1129 1181 1205 1232 1271 1592 2823 3035 3443 3726 3728 3730 3811", "B3LYP-D4_atoms_Å": "B 0.000 0.000 0.000; O 0.717 -0.134 1.281; P 0.153 -0.878 2.543; O -1.326 -0.726 2.622; O 0.691 -2.344 2.496; O 0.820 -0.227 3.812; O -0.281 -1.317 -0.598; P 0.816 -2.344 -1.015; O 1.366 -3.131 0.118; O 1.903 -1.519 -1.809; O 0.157 -3.338 -2.039; O -1.434 0.528 0.328; O 0.677 0.829 -0.915; H 1.771 -0.401 3.931; H 0.961 -2.696 1.579; H 1.769 -0.543 -1.725; H -0.184 -2.946 -2.863; H -1.493 1.500 0.374; H -1.708 0.152 1.226; H 1.154 1.560 -0.494", "its_clusters_with_outer_waters": [{"hydrogen_bonds_given_to_the_outer_waters": 4, "hydrogen_bonds_taken_from_them": 6, "ωB97M-V_charge_on_them_e": 0.33, "B3LYP-D4_bonds_to_the_centre_Å": {"phosphoryl O of H₂PO₄": [1.476, 1.491], "OH": [1.419], "H₂O": [1.513]}, "ωB97M-V_chemical_potential_less_that_with_no_outer_waters_kJ_per_mol": -62.7}], "the_first_cluster's_B3LYP-D4_atoms_Å": "B 0.000 0.000 0.000; O 0.586 -0.084 1.368; P -0.134 -0.615 2.660; O -1.605 -0.373 2.585; O 0.254 -2.138 2.784; O 0.511 0.104 3.874; O -0.321 -1.351 -0.501; P 0.742 -2.479 -0.706; O 1.026 -3.245 0.547; O 2.033 -1.753 -1.265; O 0.213 -3.425 -1.815; O -1.323 0.730 0.083; O 0.907 0.647 -0.880; H 1.543 -0.074 4.075; H 0.525 -2.597 1.919; H 1.926 -0.763 -1.245; H 0.034 -2.966 -2.732; H -1.201 1.798 0.075; H -1.792 0.471 0.914; H 1.301 1.470 -0.482; O 1.226 2.889 2.951; H 0.335 3.305 2.900; H 1.049 1.999 3.303; O 3.617 -2.958 1.618; H 2.762 -3.137 1.170; H 3.406 -3.087 2.566; O 1.915 2.860 0.276; H 1.726 2.824 1.247; H 2.872 2.633 0.190; O 3.449 -0.216 1.593; H 2.497 -0.106 1.401; H 3.600 -1.192 1.516; O -0.980 3.189 0.053; H -0.016 3.290 -0.069; H -1.157 3.505 0.980; O 2.937 -0.289 4.285; H 3.274 -0.184 3.359; H 2.968 -1.262 4.441; O -0.242 -2.237 -4.011; H 0.409 -2.481 -4.688; H -0.104 -1.264 -3.847; O 0.061 0.405 -3.502; H 0.396 0.561 -2.587; H 0.703 0.837 -4.085; O -1.370 3.831 2.635; H -1.939 3.138 3.069; H -1.713 4.689 2.925; O 4.501 1.871 0.164; H 4.754 1.597 -0.730; H 4.226 1.038 0.621; O -2.809 1.817 3.698; H -2.721 1.752 4.661; H -2.371 1.005 3.344; O 2.564 -3.002 4.252; H 1.646 -2.869 3.942; H 2.520 -3.671 4.952"}], "run_times": ["a search by a learned potential (OrbMol-v2, with a cheap continuum), with single points and forces by B3LYP-D4 in C-PCM water in PySCF, 2 runs (15 to 20 atoms): 165 to 464 s each on 16 vCPUs (AMD EPYC).", "relaxation of the likeliest forms by B3LYP-D4 in C-PCM water, in PySCF, 2 runs (15 to 20 atoms): 219 to 656 s each on 8 vCPUs (AMD EPYC).", "a search by a learned potential (OrbMol-v2, with a cheap continuum), with single points by B3LYP-D4 in C-PCM water in PySCF, 2 runs (3 to 8 atoms): 18 to 64 s each on 8 vCPUs (AMD EPYC).", "relaxation of the likeliest forms by B3LYP-D4 in C-PCM water, in PySCF, 2 runs (3 to 8 atoms): 17 to 136 s each on 4 vCPUs (AMD EPYC).", "vibrations by B3LYP-D4 in C-PCM water, in PySCF, 3 runs (3 to 12 atoms): 5 to 241 s each on 4 vCPUs (AMD EPYC).", "def2-TZVPD single points in PySCF, in four functionals in SMD water, and in ωB97M-V also in C-PCM and a vacuum, 13 runs (3 to 20 atoms): 11 to 769 s each on 4 vCPUs (AMD EPYC, Intel Xeon).", "vibrations by B3LYP-D4 in C-PCM water, in PySCF, 3 runs (15 to 20 atoms): 162 to 492 s each on 16 vCPUs (AMD EPYC, Intel Xeon).", "a search for forms with more bound waters by a learned potential (OrbMol-v2, with a cheap continuum), with single points by B3LYP-D4 in C-PCM water in PySCF (15 atoms): 33 s on 8 vCPUs (AMD EPYC).", "a search of outer waters by a learned potential (OrbMol-v2, with a cheap continuum), 6 runs (44 to 56 atoms): 655 to 1,178 s each on 32 vCPUs (AMD EPYC).", "relaxation with outer waters by B3LYP-D4 in C-PCM water, in PySCF, 6 runs (44 to 56 atoms): 554 to 872 s each on 16 vCPUs (AMD EPYC, Intel Xeon).", "def2-TZVPD single points in PySCF, in three functionals in SMD water, 5 runs (44 to 51 atoms): 518 to 826 s each on 16 vCPUs (AMD EPYC, Intel Xeon).", "vibrations with outer waters by B3LYP-D4 in C-PCM water, in PySCF, 8 runs (44 to 56 atoms): 1,419 to 2,154 s each on 32 vCPUs (AMD EPYC, Intel Xeon).", "def2-TZVPD single points in PySCF, in three functionals in SMD water (56 atoms): 1,139 s on 32 vCPUs (Intel Xeon)."]}